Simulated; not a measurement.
{"formula": "Pb2GeS4", "space_group": "P2_1/c", "property": "orbital make-up of the electronic states", "method": {"name": "r²SCAN+rVV10, with Löwdin's projections of the states", "program": "our DFT code", "known_error": "In our tests on 61 crystals, our DFT code and VASP agreed within 0.05 eV on a centre and 1 point on a share nine times in ten, but another choice of orbitals often changes a share by 10 to 60% of itself, and typically moves a centre by 0.1 eV, or by 0.3 for an early metal's d and 0.7 for a metal's p."}, "notes": ["Our DFT code projects the states on free atoms' orbitals, made orthogonal by Löwdin's method, and our own script averages over energy, so counts and shares are approximate.", "A shell's centre is the mean energy of the middle 80% of its filled states, over all its element's atoms, and its marks are the means around their 10% and 90% points. Its count includes its share of the bonds, so a formally empty shell has one too.", "Energies are from the valence-band top, and states are counted down to −17 eV. A shell may have gaps between its marks, so its centre is a mean and needn't be a level. Weight in a distant band can pull a mark far out, and the centre too.", "The shares of the highest filled and the lowest empty state are means over any states that are degenerate with them. Those within 0.3 eV can differ, since a flatter band nearby can outweigh that state.", "The rest of the states lies in shells that aren't named, such as most elements' outer s, or in no orbital, as between the atoms.", "These states are calculated without spin–orbit coupling, which would split Pb 6p.", "The remaining notes are on the crystal's structure and ground state.", "The gap in r²SCAN+rVV10 is typically 20 to 30% too narrow, by our tests.", "With spin–orbit coupling a gap in r²SCAN+rVV10 is usually too narrow, so it needn't be nearer the real one than the gap without."], "caution": "The crystal's structure or ground state is in some doubt; see the notes after the results.", "values": {"filled_shells": {"Pb 6s": {"electrons_per_atom": 1.9, "centre_eV": -6.7, "lower_mark_eV": -8.7, "upper_mark_eV": -1.2}, "Pb 6p": {"electrons_per_atom": 1.5, "centre_eV": null, "lower_mark_eV": null, "upper_mark_eV": -1.1}, "Ge 4s": {"electrons_per_atom": 1.2, "centre_eV": -9.99, "lower_mark_eV": -14.1, "upper_mark_eV": -6.0}, "Ge 4p": {"electrons_per_atom": 2.2, "centre_eV": null, "lower_mark_eV": null, "upper_mark_eV": -2.4}, "S 3p": {"electrons_per_atom": 4.6, "centre_eV": -2.09, "lower_mark_eV": -5.6, "upper_mark_eV": -0.5}}, "shares_within_0.3_eV_of_the_valence_band_top_percent": {"S 3p": 81, "Pb 6s": 13, "Pb 6p": 4, "Ge 4p": 1, "the rest": 2}, "shares_within_0.3_eV_of_the_conduction_band_bottom_percent": {"Pb 6p": 45, "S 3p": 23, "Ge 4s": 15, "Ge 4p": 3, "the rest": 13}, "shares_of_the_highest_filled_state_percent": {"S 3p": 80, "Pb 6s": 13, "Pb 6p": 4, "the rest": 3}, "shares_of_the_lowest_empty_state_percent": {"Pb 6p": 43, "S 3p": 24, "Ge 4s": 18, "Ge 4p": 1, "the rest": 13}}, "structure": {"cell": {"a": 7.966, "b": 9.04, "c": 10.878, "beta": 114.25}, "sites": [["Pb", "4e", 0.0387, 0.1768, 0.3406], ["Pb", "4e", 0.407, 0.0611, 0.1523], ["Ge", "4e", 0.286, 0.6892, 0.9941], ["S", "4e", 0.0811, 0.632, 0.4422], ["S", "4e", 0.2301, 0.5891, 0.7961], ["S", "4e", 0.2481, 0.5157, 0.1258], ["S", "4e", 0.4433, 0.2022, 0.8993]], "relaxed_in": "r²SCAN+rVV10", "starting_structure": "a measured one from the Crystallography Open Database"}, "ground_state": {"method": "r²SCAN+rVV10", "program": "our DFT code", "energy_above_hull_meV_per_atom": 0, "magnetic_order": "none"}, "notes_on_the_results": {"notes": ["Part of Pb 6p lies far down, among the s bands, which pull its lower mark down to −12.1 eV, and can pull its centre too, which comes out at −3.52 eV, so neither is given as a value.", "Part of Ge 4p lies far down, among the s bands, which pull its lower mark down to −12.5 eV, and can pull its centre too, which comes out at −6.37 eV, so neither is given as a value.", "The remaining notes are on the crystal's structure and ground state.", "The ground state's band edges weren't searched for again with spin–orbit coupling, so its gap with that may be too wide."]}, "run_times": {"this_property": ["Our DFT code, r²SCAN+rVV10 single point with density of states (28 atoms, 36 k-points, 288-point k-mesh for the density of states): 2.0 min on 16 vCPUs (AMD EPYC)."]}}